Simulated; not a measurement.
{"formula": "NaCaIrH6", "space_group": "F-43m", "property": "effective masses", "method": {"name": "r²SCAN without spin–orbit coupling or phonons, as the bare bands' conductivity masses, averaged over each edge's carriers at 300 K", "program": "The DFT code and BoltzTraP2 26.3.1"}, "notes": ["The distance to the next band is the least at one k-point, among the states within 0.1 eV of the edge.", "Spin–orbit coupling on its heavy atoms can change the masses markedly.", "Values are capped at 50 mₑ. A heavier mass is only rough, and the interpolation's noise can make it far too light.", "The remaining notes are on the crystal's structure and ground state.", "The gap in r²SCAN is typically 20 to 30% too narrow, by our tests.", "With spin–orbit coupling a gap in r²SCAN is usually too narrow, so it needn't be nearer the real one than the gap without."], "caution": "Some of these results are doubtful; see the notes after them.", "structure": {"cell": {"a": 7.175}, "sites": [["Na", "4a", 0, 0, 0], ["Ca", "4b", 0.5, 0.5, 0.5], ["Ir", "4c", 0.25, 0.25, 0.25], ["H", "24g", 0.0177, 0.25, 0.25]], "relaxed_in": "r²SCAN", "starting_structure": "a calculated one from the Materials Project"}, "values": {"electron_mass_mₑ": 0.53, "electron_density_of_states_mass_mₑ": 1.1, "effective_density_of_conduction_states_at_300_K_per_cm3": 2.9e+19, "conduction_bottom_at": "X", "distance_to_the_next_conduction_band_eV": 2.5, "hole_mass_mₑ": 21, "hole_density_of_states_mass_mₑ": "over 50", "valence_top_at": "W", "distance_to_the_next_valence_band_eV": 0.0}, "ground_state": {"method": "r²SCAN", "program": "dft", "energy_above_hull_meV_per_atom": 0, "magnetic_order": "none"}, "notes_on_the_results": {"notes": ["The valence band comes within 0.02 eV of its top at X too.", "Holes, whose edge lies at W: 21.3 mₑ in all directions. Their band comes within 0.02 eV of that edge at X, where the gap counts as direct. Their density-of-states mass, with all bands and valleys, is 53 mₑ. At the edge's own wavevector, the next band lies 0.07 eV lower. Among the states within 0.1 eV of the edge, that vertical distance falls to zero."], "on_the_method": {"known_error": "We have no test on bands as narrow as its holes', whose masses depend strongly on the functional, and whose real carriers often hop as small polarons."}}, "run_times": {"this_property": ["r²SCAN single point with band energies, 5 runs (9 atoms, 5×5×5 k-mesh): from 4 s (bands at 3 k-points) to 14 s (bands at 129 k-points) on 4 vCPUs (AMD EPYC), summing to 40 s.", "r²SCAN single point with band energies, 2 runs (9 atoms, 5×5×5 k-mesh, bands at 320 k-points): 5 to 9 s each on 16 vCPUs (AMD EPYC).", "BoltzTraP2, band interpolation and Boltzmann transport (9 atoms, 6 bands, 242 irreducible k-points): 14 s on 4 vCPUs (Intel Xeon).", "Together these used 7.3 vCPU-minutes."]}}